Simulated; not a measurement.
{"material": "amorphous Ni₆₈Ti₁₂Ta₁₁N₉", "family": "amorphous metals", "design": {"base": "Ni", "second": "Ta", "second_percent": 11, "third": "N", "third_percent": 9, "fourth": "Ti", "fourth_percent": 12}, "nominal_atomic_percent": {"N": 9.0, "Ni": 68.0, "Ta": 11.0, "Ti": 12.0}, "method": "The learned potential PET-MAD-S 1.6 cooled 6 melts of about 100 atoms (starting temperature 3100 to 3700 K) at 68 to 230 K/ps, with its pressure corrected to DFT's, to 45% of their starting temperature, and then to 300 K in a few ps. r²SCAN then relaxed each glass's atoms and volume at 0 K. Where there is nitrogen, springs keep its atoms from pairing while a cell is hot, so a real melt might lose that nitrogen as gas. So fast a quench leaves more disorder than a real glass has, and the composition may really crystallise or unmix. VASP then calculated the cells in r²SCAN at one k-point, without spin. A cell counts as relaxed if no force is over 0.15 eV/Å. A learned potential proposes how the ions follow a strain, and directions in which it slides are pinned. That can leave one cell's modulus a fifth too high. The moduli are Voigt's averages, an upper bound. Neighbours are counted within the mean of their solid-angle shells (but within 0.4 Å of the sum of their covalent radii for a pair with N), and their means are over the atoms. The mean bond length averages each kind of bond's median. In the list of neighbours alone, the pairs of Ta and Ti with any metal are instead counted up to the first minimum in each pair's radial distribution function, pooled over our metallic glasses: 3.54 Å for Ni–Ta, 3.56 Å for Ni–Ti, 3.94 Å for Ta–Ta, 3.96 Å for Ta–Ti and 3.84 Å for Ti–Ti. Those minima are broad, and cutoffs that were 0.1 Å shorter would lower the count around Ta by 3% and Ti by 4%. The longest of those pairs needn't touch. Of the pairs that lie beyond the solid-angle shells, 33% are of two metal atoms that are bonded to the same N atom, and so are second neighbours, as in a nitride. The solid-angle shells leave out a large atom's furthest neighbours, so the mean coordination number is under this list's average of 12.5, and the mean bond length is shorter than it would be over this list's pairs. Counts up to those minima weren't in the check against measurements. The formation energy is from the elements' crystals and molecules, whose runs had their own cutoff and k-meshes, with no correction.", "check_against_measurements": {"summary": "Against measurements on amorphous metals, this method's mean error, and its root-mean-square error in a change, were: density 3% high and 9% (31 cases); Young's modulus 9% low and 17% (58 cases, and 2 with no value). Over amorphous materials of all sorts, they were 1% high and 2% for 50 bond lengths, and 1% high and 13% for 53 coordination numbers. No formation energy or thermal conductivity was compared. Magnetisations were compared almost only for alloys rich in Fe, Co and Ni. The spins start parallel, so a dilute alloy can keep a moment here and really be no ferromagnet, as Co₄₅Y₅₅ did, with 0.12 T.", "properties": {"density": {"bar": "missed, with an error in a change of 9%, against a bar of 5.5% and 80% for predicting no change", "least_change_taken_as_resolved": "10%"}, "Young's modulus": {"bar": "missed, with an error in a change of 17% (20% among films), against a bar of 11% and 81% for predicting no change", "least_change_taken_as_resolved": "22%"}}}, "density_g_per_cm3": {"mean": 9.518, "standard_error": 0.013, "cells": 6}, "youngs_modulus_gpa": null, "mean_coordination": {"mean": 11.393, "standard_error": 0.056, "cells": 6}, "mean_bond_length_angstrom": {"mean": 2.532, "standard_error": 0.002, "cells": 6}, "formation_energy_ev_per_atom": {"mean": -0.265, "standard_error": 0.007, "cells": 6}, "reuss_lower_bound_on_youngs_modulus_gpa": null, "neighbours": {"N": {"Ni": {"number": 2.093, "median_distance_angstrom": 1.937}, "Ta": {"number": 1.278, "median_distance_angstrom": 2.094}, "Ti": {"number": 2.111, "median_distance_angstrom": 2.034}}, "Ni": {"N": {"number": 0.277, "median_distance_angstrom": 1.937}, "Ni": {"number": 8.103, "median_distance_angstrom": 2.499}, "Ta": {"number": 1.858, "median_distance_angstrom": 2.66}, "Ti": {"number": 1.868, "median_distance_angstrom": 2.687}}, "Ta": {"N": {"number": 1.045, "median_distance_angstrom": 2.094}, "Ni": {"number": 11.485, "median_distance_angstrom": 2.66}, "Ta": {"number": 1.515, "median_distance_angstrom": 3.298}, "Ti": {"number": 2.273, "median_distance_angstrom": 3.222}}, "Ti": {"N": {"number": 1.583, "median_distance_angstrom": 2.034}, "Ni": {"number": 10.583, "median_distance_angstrom": 2.687}, "Ta": {"number": 2.083, "median_distance_angstrom": 3.222}, "Ti": {"number": 2.222, "median_distance_angstrom": 3.098}}}, "notes_on_the_results": {"why_null": "Values of youngs_modulus_gpa and reuss_lower_bound_on_youngs_modulus_gpa that aren't known to be sound are left out.", "remarks": ["1 of the 6 melts showed Bragg peaks at first, and ended amorphous only when cooled again, faster."]}, "run_times": ["melt and quench on the learned potential PET-MAD-S 1.6 (with VASP's single points, to correct its pressure), 6 runs (100 atoms): 5,028 to 8,467 s each on 4 vCPUs (AMD EPYC, Intel Xeon).", "r²SCAN relaxation in VASP, 6 runs (100 atoms): 1,566 to 6,017 s each on 16 vCPUs (AMD EPYC, Intel Xeon).", "r²SCAN elastic constants in VASP, 6 runs (100 atoms): 2,191 to 2,874 s each on 16 vCPUs (AMD EPYC)."]}